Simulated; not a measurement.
{"formula": "Sr2Mg6Au3", "space_group": "P-62m", "property": "Mössbauer parameters", "of": {"nucleus": "197Au"}, "method": {"name": "r²SCAN", "program": "dft", "known_error": "Those of linear gold(I) were 11 to 38% too small, and those of square-planar gold(III) up to 1.9 mm/s off, most of all where the measured one is near zero."}, "notes": ["Spin–orbit coupling is left out, which can move the gradients at and beside Au. In our tests it moved some heavy elements' by next to nothing, and Bi's in Bi₂Se₃ by over half.", "The line was fitted to shifts from −1.47 to +2.45 mm/s, so one outside that range may be further off."], "values": {"sites": {"Au": {"isomer_shift_mm_per_s": null, "quadrupole_splitting_mm_per_s": -0.95, "Vzz_1e21_V_per_m2": -8.79, "asymmetry": 0.38, "Vzz_axis": "at right angles to c (towards a neighbouring Mg)"}}}, "structure": {"cell": {"a": 8.466, "c": 4.455}, "sites": [["Sr", "2c", "1/3", "2/3", 0], ["Mg", "3f", 0.2056, 0, 0], ["Mg", "3g", 0.7052, 0, 0.5], ["Au", "3g", 0.3803, 0, 0.5]], "relaxed_in": "r²SCAN", "starting_structure": "a calculated one from the Alexandria database"}, "ground_state": {"method": "r²SCAN", "program": "dft", "energy_above_hull_meV_per_atom": 100, "magnetic_order": "none"}, "notes_on_the_results": {"notes": ["The parameters are for atoms at rest. Velocities are for the γ ray of 77.3 keV. The splitting has the sign of eQVzz, for the ground level's tabulated quadrupole moment Q of +547 mb (Stone, IAEA, INDC(NDS)-0833, 2021).", "At Au the isomer shift comes out as +6.10 mm/s.", "By Löwdin's projections in the DFT code, Au's d orbitals hold 9.80 electrons, and dxy + dx²−y² − (dxz + dyz)/2 − dz² is −0.01, with z along the axis of Vzz. These counts move charge from anions to cations, so they compare only between sites with like neighbours, and to about 0.03 electron. A positive imbalance makes Vzz more positive, but uneven p orbitals, which aren't counted, often outweigh it.", "The isomer shift is against a source in Pt, from the density at the nucleus by a straight line that is fitted to the measured shifts of 12 sites. It misses those by nearly a fifth of their range, so the shift isn't given as a value."]}, "run_times": {"this_property": ["r²SCAN single point with electric field gradients (11 atoms, 896 k-points): 96 s on 4 vCPUs (Intel Xeon).", "r²SCAN single point with electric field gradients on a coarser k-mesh as a check (11 atoms, 396 k-points): 40 s on 4 vCPUs (Intel Xeon).", "r²SCAN single point (11 atoms, 396 k-points): 68 s on 4 vCPUs (Intel Xeon).", "Together these used 14 vCPU-minutes."]}}